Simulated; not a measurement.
{"formula": "NbCoPd", "space_group": "Cmcm", "property": "plasma frequency and Fermi velocity", "method": {"name": "r²SCAN", "program": "The DFT code and BoltzTraP2 26.3.1", "known_error": "In our tests on 28 metals, its plasma frequencies missed the measured ones by 13% in the median and were mostly too high, most of all in the magnets Fe and FeSn, at 1.7 and 2.6 times the measured."}, "notes": ["BoltzTraP2 interpolated the bands from 399 irreducible k-points. The sums over the Fermi surface are at 300 K, without spin–orbit coupling. The plasma frequency is Drude's, unscreened. All electrons are taken to have one mean free path λ, which isn't calculated. Correlations that make electrons heavier are left out.", "These are the figures of the magnetic order that is given, and can change much with that order.", "The remaining notes are on the crystal's structure and ground state.", "r²SCAN puts the magnetic metals Cr, Fe and Co too low in energy beside many of their compounds, so one that has been made can seem unstable, most of all where that element is among its competing phases.", "r²SCAN can give a metal moments that are too large, or that the real one lacks, and can choose the wrong order."], "values": {"plasma_frequency_eV": 3.46, "rms_fermi_velocity_1e5_m_per_s": 3.42, "resistivity_times_mean_free_path_1e-16_ohm_m2": 15.0, "lowest_plasma_frequency_eV": 3.08, "highest_plasma_frequency_eV": 3.69, "resistivity_times_mean_free_path_along_best_axis_1e-16_ohm_m2": 13.7, "resistivity_times_mean_free_path_along_worst_axis_1e-16_ohm_m2": 17.8}, "structure": {"cell": {"a": 3.031, "b": 13.263, "c": 4.305}, "sites": [["Nb", "4c", 0, 0.095, 0.25], ["Co", "4c", 0, 0.4408, 0.25], ["Pd", "4c", 0, 0.7743, 0.25]], "relaxed_in": "r²SCAN", "starting_structure": "a calculated one from the Alexandria database"}, "ground_state": {"method": "r²SCAN", "program": "dft", "energy_above_hull_meV_per_atom": 26, "magnetic_order": "antiferromagnetic"}, "notes_on_the_results": {"notes": ["The plasma frequency is 3.69 eV along a, 3.59 along c and 3.08 along b, with a root mean square of 3.46. On their own k-mesh, these sums have 0.56 states per eV and atom at the Fermi level.", "The resistivity times λ is 13.7 × 10⁻¹⁶ Ω m² along c, 14.1 along a and 17.8 along b, with a harmonic mean of 15.0."]}, "run_times": {"this_property": ["r²SCAN single point with band energies, 3 runs (6 atoms, 1,080 k-points, spin-polarised): from 19 s (bands at 168 k-points) to 33 s (bands at 320 k-points) on 16 vCPUs (AMD EPYC), summing to 77 s.", "BoltzTraP2, band interpolation and Boltzmann transport, 2 runs (6 atoms, 10 bands): 6 s (168 irreducible k-points) and 6 s (399 irreducible k-points) on 4 vCPUs (AMD EPYC).", "Together these used 21 vCPU-minutes."]}}